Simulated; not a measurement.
{"formula": "BaTa2O6", "space_group": "P-31m", "property": "point defect", "of": {"defect": "Ta vacancy"}, "method": {"name": "HSE06 supercell at one k-point, with the atoms held where r²SCAN left them after a search in PBEsol, and corrected for its size", "program": "VASP 6.6.1, with our DFT code for the band gap and the permittivities, and pydefect 0.10.1 for the correction", "known_error": "This sort of defect wasn't checked systematically, but donors' levels deeper than 0.1 eV were 0.3 eV from measured ones on average, and anion vacancies' 0.5 eV; it binds localised holes less deeply than our study in r²SCAN, by up to 2 eV in the widest gaps."}, "notes": ["Charges from +3 to −5 were calculated, in a supercell of 72 atoms whose images lie 10.7 Å apart. There, at one mean-value k-point, away from Γ, VASP relaxed 68 defect structures with PBEsol, and then, with r²SCAN, the best at each charge that the defect held. A relaxation stops, often at its first step in the second functional, once it is predicted to gain under 4 meV more in the first or 8 meV in the second, and that gain is counted. One that runs out of steps may have up to 50 meV left. The size correction (after Kumagai and Oba) uses a static permittivity of 9.5 to 18.3 by axis.", "Only the nearest neighbours are listed, so longer bonds may be left out.", "The remaining notes are on the crystal's structure and ground state.", "In a wide-gap oxide of Ti, V, Nb, Ta, Mo or W, the gap in r²SCAN is typically 0 to 15% below the measured edge of absorption, by our tests."], "caution": "Some of these results are doubtful; see the notes after them.", "structure": {"cell": {"a": 5.351, "c": 5.679}, "sites": [["Ba", "1a", 0, 0, 0], ["Ta", "2d", "1/3", "2/3", 0.5], ["O", "6k", 0.3953, 0, 0.303]], "relaxed_in": "r²SCAN", "starting_structure": "a calculated one from the Alexandria database"}, "values": {"host_band_gap_eV": 5.93, "stable_charges": null, "transition_levels": [{"charges": "+3/+2", "above_valence_band_eV": 0.33, "below_conduction_band_eV": 5.6}, {"charges": "+2/0", "above_valence_band_eV": null, "below_conduction_band_eV": null}, {"charges": "0/-1", "above_valence_band_eV": 2.04, "below_conduction_band_eV": 3.89}, {"charges": "-1/-2", "above_valence_band_eV": 2.81, "below_conduction_band_eV": 3.12}, {"charges": "-2/-3", "above_valence_band_eV": null, "below_conduction_band_eV": null}, {"charges": "-3/-4", "above_valence_band_eV": null, "below_conduction_band_eV": null}, {"charges": "-4/-5", "above_valence_band_eV": 3.36, "below_conduction_band_eV": 2.57}]}, "ground_state": {"method": "r²SCAN", "program": "our DFT code", "energy_above_hull_meV_per_atom": 17, "magnetic_order": "none"}, "notes_on_the_results": {"notes": ["VASP then ran HSE06 on nine of the defect's structures and on the perfect cell, with the atoms held. Those are the states that were stable in r²SCAN or might become so, and the hybrid hasn't tested any other charge. The valence-band top is the perfect cell's highest level, moved by r²SCAN's step from its k-point to the true top, and the gap of 5.9 eV is HSE06's by our DFT code. These values leave out spin–orbit coupling, which narrows the ground state's gap by 0.05 eV.", "The study in r²SCAN has these doubts. The closed shell at a charge of +1 came out unstable beside a stable open one, from whose structure it wasn't started. So a lower form or spin of it may have been missed, and its energy and levels aren't settled. The closed shell at a charge of −3 came out unstable beside a stable open one, from whose structure it wasn't started. So a lower form or spin of it may have been missed, and its energy and levels aren't settled. That charge may be the lowest in mid-gap, so the energy there isn't settled. By this method a hole also traps itself in the perfect crystal, by 0.75 eV, so no more than the rest of its depth binds it to the defect. The hybrid ran only on its structures, so a level beside a charge of +1 and −3 isn't settled here either.", "As the Fermi level rises through the gap, the defect's charge seems to go from +3 to +2, then 0, then −1, then −2, then −3, then −4, then −5. (+3/+2) lies 0.33 eV above the valence-band top and 5.60 eV below the conduction-band bottom. (+2/0) isn't settled, and came out 1.28 eV above the valence-band top and 4.66 eV below the conduction-band bottom. It takes more than one electron at once (negative U), and there the charge +1 lies 0.22 eV higher. (0/−1) lies 2.04 eV above the valence-band top and 3.89 eV below the conduction-band bottom. (−1/−2) lies 2.81 eV above the valence-band top and 3.12 eV below the conduction-band bottom. (−2/−3) isn't settled, and came out 3.11 eV above the valence-band top and 2.82 eV below the conduction-band bottom. (−3/−4) isn't settled, and came out 3.14 eV above the valence-band top and 2.79 eV below the conduction-band bottom. (−4/−5) lies 3.36 eV above the valence-band top and 2.57 eV below the conduction-band bottom.", "Counting from the valence-band top, the study from r²SCAN's energies, in the same gap, has (+3/+2) at 0.25 eV; (+2/0) at 1.16 eV; (0/−1) at 1.96 eV; (−1/−2) at 2.72 eV; (−2/−4) unsettled at 2.84 eV; (−4/−5) at 3.69 eV. That study's energy at a charge of −4 isn't plain r²SCAN's, whose self-interaction tends to spread a carrier. The trapped hole's energy is taken from its orbital, as calculated in the same structure without that carrier. Not all of that study's levels are settled.", "At a charge of −5, its 6 nearest O (at first 1.99 Å away) move about 0.3 Å outwards. At a charge of −4, with one unpaired electron and 73% of the atoms' spin on one O, its 6 nearest O (at first 1.99 Å away) move about 0.25 Å outwards. At a charge of −3, its 6 nearest O (at first 1.99 Å away) move by up to 0.5 Å outwards and 0.3 Å inwards, and two O have formed a bond of 1.49 Å. At a charge of −2, with one unpaired electron and 93% of the atoms' spin on two O, its 6 nearest O (at first 1.99 Å away) move by up to 0.5 Å outwards and 0.4 Å inwards, and two O have formed a bond of 1.36 Å. At a charge of −1, one O atom nearby moves 1.8 Å, into the empty site, and then has 2 O at 1.46 to 1.50 Å.", "At a charge of −2, HSE06 leaves a force of 1.8 eV/Å, net of any in the perfect cell, on an atom, so that state might gain up to some tenths of an eV by relaxing. With self-interaction taken out, the study in r²SCAN traps a hole 3.69 eV from the valence-band top, at a charge of −4. Methods can differ by half an eV or more on such a carrier, even on one structure.", "At a charge of −1 at least one starting structure didn't settle, or rearranged the whole cell, and is left out. At a charge of −3 or above, the vacancy's holes can bond the anions around it in many ways. So further starting structures brought those anions together, or moved one towards the empty site. The most promising new structures, if any, were also relaxed in r²SCAN, and count where it finds them clearly lower. A still lower one isn't ruled out. At a charge of −5 the correction for the cell's size is 4.7 eV. It takes the charge as a point, and hasn't been tested here at so high a charge, so what rests on that state is less sure than usual.", "In the study in r²SCAN, the last hole at a charge of +3 is bound hardly more deeply, if at all, than one that traps itself in the perfect crystal, which gains 0.75 eV with its self-interaction avoided. So it may belong or pass to the host, and that charge may not be stable. In such a compound of Ta, HSE06's gap may be too wide as well as too narrow, and the levels' depths err with it.", "The remaining notes are on the crystal's structure and ground state.", "The crystal lies 17 meV per atom above another structure of this formula, one built by analogy with a form of BaNb₂O₆, in space group Pbam."]}, "run_times": {"this_property": ["Our DFT code, r²SCAN single point (9 atoms, 81 k-points): 4 s on 4 vCPUs (AMD EPYC 9R45).", "Our DFT code, HSE06 single point with band energies (9 atoms, 4×4×4 k-mesh, bands at 5 k-points): 67 s on 16 vCPUs (Intel Xeon).", "Our DFT code, r²SCAN single point with band energies (9 atoms, 180 k-points, bands at 4 k-points): 8 s on 4 vCPUs (Intel Xeon 6975P-C).", "Our DFT code, r²SCAN DFPT Γ-point phonons, permittivity and Born charges with their ground state (9 atoms, 81 k-points, further k-points of its own for the field's response): 13 s on 16 vCPUs (AMD EPYC).", "pydefect, finite-size charge corrections, 91 runs: 2 to 5 s each on 4 vCPUs, summing to 4.0 min.", "Its runs, timed or not, include those on the perfect crystal, and the semilocal search for the defect's structures."]}}